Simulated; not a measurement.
{"formula": "Au3Cd", "space_group": "Pm-3m", "property": "optical response and colour of a metal", "method": {"name": "r²SCAN", "program": "dft", "known_error": "In our tests on 21 metals, its reflectance near 633 nm missed the measured one by 4 percentage points in the median, but by 19 to 28 in copper, TiN and AuAl₂, and in an earlier test by 38 in VN."}, "notes": ["The spectrum is that of independent particles, without local fields or spin–orbit coupling. The free electrons' damping isn't calculated, but taken as 0.1 eV. The transitions between bands are smeared by 0.1 eV, and their lifetimes, which would smooth peaks and dips, are left out.", "A reflectance is a flat surface's at normal incidence, and the colour is that of its mirror reflection in daylight. They and ε are means over polarisations. The film is free-standing and has that mean ε, and the sunlight is AM1.5G. The sphere is far smaller than the wavelength, and a value for a range is a mean over photon energy. The dip is the lowest clear local minimum from 390 to 750 nm, and its place is only rough.", "r²SCAN puts the filled d bands of Au too high, so any transitions from them begin too low, in a true metal by some tenths of an eV.", "The lowest plasmon is taken as the first energy at which ε₁ rises through zero with an ε₂ under 2, or under 5 if that zero is sharp."], "structure": {"cell": {"a": 4.162}, "sites": [["Au", "3c", 0, 0.5, 0.5], ["Cd", "1a", 0, 0, 0]], "relaxed_in": "r²SCAN", "starting_structure": "a calculated one from the Materials Project"}, "values": {"unscreened_plasma_energy_of_free_electrons_eV": 8.73, "lowest_plasmon_eV": null, "interband_onset_eV": null, "reflectance_percent": {"450 nm": 54, "550 nm": 62, "633 nm": 79, "650 nm": 84}, "permittivity_at_633_nm": {"ε1": -11, "ε2": 4.9}, "dip_in_reflectance": {"wavelength_nm": 480, "reflectance_percent": 51}, "interband_ε2": {"0.5 eV": 32, "0.75 eV": 8.7, "1 eV": 4.2, "1.25 eV": 2.5, "1.5 eV": 1.8, "2 eV": 4.4, "3 eV": 7.9, "5 eV": 4.0}, "plasmonic_quality_−ε1/ε2_at_633_nm": 2.2, "colour_CIELAB": {"L*": 84, "a*": 9, "b*": 9, "C*": 13}, "sunlight_absorbed_by_an_opaque_piece_percent": 19, "daylight_through_a_10_nm_film_percent": 46, "absorption_of_a_small_sphere_in_water_um2_per_um3": {"400 to 700 nm": 27, "700 to 1350 nm": 0.86}, "mean_interband_ε2_from_800_to_2500_nm": 6.9}, "ground_state": {"method": "r²SCAN", "program": "dft", "energy_above_hull_meV_per_atom": 0, "magnetic_order": "none"}, "notes_on_the_results": {"notes": ["The DFT code found the electrons' ground state again for the spectrum, with its own PAW datasets, at the structure that an earlier build had relaxed. The spectrum's ε₁ includes, at each photon energy, the part from the empty bands above those that are summed, and from the atoms' cores where their datasets allow that.", "The mean ε₁ first rises through zero at 5.44 eV, but with an ε₂ of 3.8 that is too damped to count as a plasmon. With such a loss a zero counts only if its width is under a fifth of its energy, and this one's width is more than that energy. The mean ε has no plasmon up to 23 eV.", "Up to 8 eV, the mean ε₂ of the transitions between bands has a local peak of 9.9 at 2.8 eV. It is already over 1 at 0.3 eV, the lowest energy that is looked at, so no onset is given.", "The absorption of a small sphere of it in water has no strong, clear peak between 0.5 and 5 eV, but rises to 87 μm² per μm³ by 5 eV. The sphere's plasmon needs ε₁ near −3.5 and a small ε₂."]}, "run_times": {"this_property": ["r²SCAN single point with independent-particle optics (4 atoms, 864 k-points, 23 empty bands, k·p interpolation between the k-points): 25 s on 16 vCPUs (Intel Xeon)."]}}